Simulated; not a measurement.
{"formula": "AuSb2O6", "space_group": "P4_2/mnm", "property": "altermagnetism and spin splitting", "method": {"name": "r²SCAN", "program": "dft", "known_error": "Its classing of a given order agreed with a second analysis for all 137 antiferromagnets in our tests, so it is as sure as the calculated order and structure."}, "notes": ["These values belong to the calculated collinear order, which may well not be the real one, and another order would have others.", "In the calculated order, spins are opposed in half of the Au–Au pairs at 4.76 Å and in half at 5.95 Å. The real crystal's pattern can be another.", "The values leave out spin–orbit coupling.", "The remaining notes are on the crystal's structure and ground state.", "Without a U, r²SCAN can turn an insulating oxide or halide with moments into a metal.", "r²SCAN can give a metal moments that are too large, or that the real one lacks, and can choose the wrong order."], "structure": {"cell": {"a": 4.761, "c": 9.802}, "sites": [["Au", "2a", 0, 0, 0], ["Sb", "4e", 0, 0, 0.3317], ["O", "4f", 0.3189, 0.3189, 0], ["O", "8j", 0.2917, 0.2917, 0.3137]], "relaxed_in": "r²SCAN", "starting_structure": "a calculated one from the Alexandria database"}, "values": {"is_altermagnet": false, "largest_spin_moment_within_a_sphere_μB": 0.45}, "ground_state": {"method": "r²SCAN", "program": "dft", "energy_above_hull_meV_per_atom": 109, "magnetic_order": "antiferromagnetic"}, "notes_on_the_results": {"notes": ["It isn't an altermagnet, since a translation takes one spin's atoms to the other's, which makes the two spins' bands the same at every k-point. None of the orders that were searched is one.", "The remaining notes are on the crystal's structure and ground state.", "Another structure of this formula, one built by analogy with a form of CuSb₂O₆, in space group P2_1/c, lies 13 meV per atom below the crystal."]}}